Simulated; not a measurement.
{"reaction": "[In(OtBu)3]2 → 2 In(OtBu)3", "what": "Splitting the dimer of tris(tert-butoxo)indium, in the gas", "ligands": {"OtBu": "tert-butoxo"}, "about": "Each species is calculated as one uncharged molecule in vacuum, in its lowest form found, whatever its form in a real solid, liquid or vapour. Molecules are chosen to fill series, and some have never been made.", "series": ["Splitting the dimer of M(OtBu)3, in the gas", "Splitting the dimer of InZ3, in the gas"], "method": {"program": "The DFT code, in Gaussian basis sets, with all electrons and scalar relativity (X2C).", "structures": "Shapes, conformers and spins were searched with the learned potential OrbMol-v2. The lowest few of each spin were then relaxed in PBE0-D3(BJ), which also gave the harmonic vibrations. That used x2c-TZVPPall on C and H, and the energies' basis on other atoms.", "energies": "Single points on those structures, each with a search for lower electronic states, in x2c-TZVPPall (quadruple zeta from K on) with added diffuse functions, and with no counterpoise correction. Open shells are unrestricted, and so is a singlet where that lowers it. Each species has the spin that is lowest in ωB97M-V, which is the main method. ωB97M(2) is a double hybrid.", "thermal_terms": "An ideal gas at 1 bar, of rigid rotors with PBE0-D3(BJ)'s unscaled harmonic vibrations. The entropy of modes under about 100 cm⁻¹ is damped by Grimme's formula. Only one conformer counts, so entropies and free energies of floppy molecules are rough. All the methods share these terms, and the spin–orbit shift.", "charges_and_bond_orders": "Intrinsic charges and spin populations come from the DFT code's own form of intrinsic atomic orbitals, and bond orders are Wiberg–Mayer indices in similar orbitals.", "spin_orbit_coupling": "Its shift is that of self-consistent two-component PBE0, in a triple-zeta basis with spin–orbit core potentials on heavy atoms. A light degenerate radical has its first-order lowering instead, and a free F, Cl or Br atom has its hydride's shift plus that lowering (an atom's from the DFT code's built-in PBE atom)."}, "check_against_measurements": "This reaction counts as unchecked, as the check had too few cases like it. On 20 measured enthalpies of splitting dimers (halides of Li, Na, K, Al, Ga, In, Sn and Fe, and Al2Me6), ωB97M-V is off by a mean of 5 kJ/mol (3.1%), and passes the marks that were set beforehand.", "check_of_the_search": "Of 139 random reactions that were searched again, with 2.5 times the effort and other random starts, 0 of 263 species and 2 of 32 saddles came out over 4 kJ/mol lower. The largest fall in a barrier was 41 kJ/mol (13%). The reaction enthalpies moved by a mean of 0.1 kJ/mol (0.04%). That leaves out 1 whose repeat hadn't ended.", "products_less_reactants": {"enthalpy_at_298_K_kJ_per_mol": {"ωB97M-V": 248.1, "PBE0-D3(BJ)": 229.7, "r²SCAN-D4": 226.6, "ωB97M(2)": 236.1}, "agreement": "The 4 values agree on its sign. They span 22 kJ/mol, or 9% of ωB97M-V's.", "its_parts_kJ_per_mol": {"ωB97M-V electronic energy": 255.3, "spin–orbit shift": -0.2, "PBE0-D3(BJ) zero-point energy": -7.1, "heating to 298 K": 0.2}, "PBE0-D3(BJ)_entropy_at_298_K_J_per_mol_K": 224, "ωB97M-V_Gibbs_energy_at_1_bar_kJ_per_mol": {"298 K": 181, "500 K": 135, "700 K": 89}, "D3(BJ)_dispersion's_part_of_PBE0's_value_kJ_per_mol": 67.6}, "ceilings_on_the_rate": {"method": "A rough ceiling, as no path was searched: the equilibrium constant, times the rate at which the two products would rejoin if every collision of hard spheres 5 Å across did so, and at most kT/h. A barrier to rejoining, a change of spin or the need to line up makes the real rate lower, perhaps by powers of ten. It's the forward rate alone, in the high-pressure limit, so a small molecule at a reactor's pressure can be far slower, and a surface far faster. The rates aren't checked against measurements, and an error of 10 kJ/mol changes one 8-fold at 300 °C. The methods share their entropies, whose error can be tenfold too, and isn't in the spread.", "200 °C": {"log10_of_the_rate_per_s": {"ωB97M-V": -6.4, "PBE0-D3(BJ)": -4.3, "r²SCAN-D4": -4.0, "ωB97M(2)": -5.1}, "spread_across_methods_in_powers_of_ten": 2.4, "in_ωB97M-V": {"set_by": "the products' parting", "ΔH_kJ_per_mol": 245, "log10_of_the_prefactor_of_exp(−ΔH/RT)_per_s": 20.7}}, "300 °C": {"log10_of_the_rate_per_s": {"ωB97M-V": -1.6, "PBE0-D3(BJ)": 0.1, "r²SCAN-D4": 0.3, "ωB97M(2)": -0.5}, "spread_across_methods_in_powers_of_ten": 2.0, "in_ωB97M-V": {"set_by": "the products' parting", "ΔH_kJ_per_mol": 244, "log10_of_the_prefactor_of_exp(−ΔH/RT)_per_s": 20.6}}, "400 °C": {"log10_of_the_rate_per_s": {"ωB97M-V": 1.7, "PBE0-D3(BJ)": 3.1, "r²SCAN-D4": 3.4, "ωB97M(2)": 2.6}, "spread_across_methods_in_powers_of_ten": 1.7, "in_ωB97M-V": {"set_by": "the products' parting", "ΔH_kJ_per_mol": 242, "log10_of_the_prefactor_of_exp(−ΔH/RT)_per_s": 20.5}}}, "species": [{"species": "[In(OtBu)3]2", "name": "tris(tert-butoxo)indium dimer", "formula": "C24H54In2O6", "spin": "singlet", "starts_relaxed": {"by the learned potential": 80, "by DFT, until clearly higher": 3}, "in_PBE0-D3(BJ)": {"bonds_to_the_centre": [{"ligand": "OtBu", "count": 4, "distances_Å": {"In–O": 1.991}, "bond_order": 0.74, "relaxed_force_constant_N_per_m": 269, "ligand's_intrinsic_charge_e": -0.45}, {"ligand": "OtBu", "count": 2, "binds": "bridging", "distances_Å": {"In–O": [2.127, 2.132]}, "sum_of_those_bonds'_orders": 0.92, "ligand's_intrinsic_charge_e": -0.34}], "angles_degrees": {"O–In–O": [77, 110, 115, 118, 120]}, "distance_between_the_centres_Å": 3.312, "bond_order_between_the_centres": 0.02, "centre's_charge_e": {"intrinsic": 1.25, "Bader": 1.9}, "dipole_moment_D": 1.32, "highest_filled_level_eV": -7.1, "orbital_gap_eV": 5.94, "zero_point_energy_kJ_per_mol": 1980.1, "entropy_at_298_K_J_per_mol_K": 1051, "strongest_harmonic_infrared_bands_[cm⁻¹,km/mol]": [[605, 257], [938, 226], [986, 306], [1223, 581], [3129, 288]], "atoms_Å": "In 0.000 0.000 0.000; C -3.359 -0.845 -0.080; C -2.961 0.554 -0.530; C -3.821 0.984 -1.712; C -3.123 1.543 0.617; O -1.629 0.563 -0.997; H -3.246 -1.550 -0.905; H -4.395 -0.878 0.266; H -2.723 -1.180 0.743; H -3.522 1.977 -2.048; H -3.688 0.287 -2.542; H -4.879 1.010 -1.443; H -2.494 1.256 1.463; H -4.156 1.587 0.967; H -2.823 2.541 0.292; C 2.371 1.482 2.299; C 0.881 1.614 2.568; C 0.305 2.822 1.850; C 0.597 1.702 4.058; O 0.201 0.443 2.070; H 2.773 0.593 2.789; H 2.905 2.358 2.674; H 2.558 1.393 1.227; H 0.484 2.758 0.773; H -0.769 2.902 2.022; H 0.782 3.738 2.203; H 1.069 2.587 4.487; H -0.477 1.755 4.243; H 0.999 0.833 4.587; C 1.210 2.357 -2.161; C 1.801 0.953 -2.205; C 1.056 0.108 -3.233; C 3.283 1.018 -2.554; O 1.730 0.349 -0.927; H 1.731 2.959 -1.413; H 1.300 2.860 -3.126; H 0.146 2.315 -1.907; H 1.145 0.530 -4.236; H 1.466 -0.904 -3.251; H -0.009 0.059 -2.987; H 3.708 0.013 -2.566; H 3.439 1.476 -3.533; H 3.817 1.605 -1.805; In 0.468 -1.495 2.917; C -2.691 -0.643 4.052; C -2.175 -2.043 4.355; C -2.620 -2.471 5.748; C -2.692 -3.032 3.317; O -0.763 -2.055 4.378; H -2.322 0.062 4.799; H -3.782 -0.607 4.050; H -2.346 -0.309 3.070; H -2.232 -3.465 5.973; H -2.231 -1.775 6.493; H -3.709 -2.494 5.825; H -2.361 -2.745 2.316; H -3.783 -3.073 3.310; H -2.307 -4.030 3.532; C -0.247 -3.197 -1.122; C 0.492 -3.110 0.202; C 1.992 -2.982 -0.012; C 0.169 -4.318 1.066; O 0.007 -1.938 0.889; H -1.324 -3.247 -0.959; H 0.064 -4.083 -1.677; H -0.030 -2.328 -1.750; H 2.221 -2.094 -0.605; H 2.507 -2.894 0.947; H 2.378 -3.859 -0.536; H 0.509 -5.234 0.581; H 0.679 -4.255 2.031; H -0.904 -4.395 1.242; C 4.387 -2.522 4.305; C 2.872 -2.453 4.442; C 2.293 -3.856 4.587; C 2.491 -1.607 5.652; O 2.401 -1.849 3.251; H 4.796 -1.518 4.182; H 4.844 -2.980 5.185; H 4.656 -3.110 3.426; H 2.682 -4.359 5.475; H 1.204 -3.811 4.682; H 2.550 -4.458 3.713; H 1.402 -1.556 5.755; H 2.890 -2.030 6.576; H 2.887 -0.596 5.540"}}, {"species": "In(OtBu)3", "name": "tris(tert-butoxo)indium", "formula": "C12H27InO3", "spin": "singlet", "starts_relaxed": {"by the learned potential": 48, "by DFT, until clearly higher": 1}, "in_PBE0-D3(BJ)": {"bonds_to_the_centre": [{"ligand": "OtBu", "count": 3, "distances_Å": {"In–O": 1.98}, "bond_order": 0.78, "relaxed_force_constant_N_per_m": 287, "ligand's_intrinsic_charge_e": -0.43}], "angles_degrees": {"O–In–O": [120]}, "centre's_charge_e": {"intrinsic": 1.28, "Bader": 1.81}, "dipole_moment_D": 0.01, "highest_filled_level_eV": -7.45, "orbital_gap_eV": 6.08, "zero_point_energy_kJ_per_mol": 986.5, "entropy_at_298_K_J_per_mol_K": 637, "strongest_harmonic_infrared_bands_[cm⁻¹,km/mol]": [[977, 414], [1215, 441], [1388, 125], [3107, 149], [3134, 240]], "atoms_Å": "In 0.000 0.000 0.000; C 0.188 1.139 -3.162; C 1.326 1.484 -2.210; C 2.648 1.540 -2.961; C 1.049 2.815 -1.521; O 1.476 0.457 -1.239; H -0.766 1.106 -2.625; H 0.369 0.166 -3.623; H 0.092 1.883 -3.955; H 3.462 1.764 -2.269; H 2.627 2.309 -3.736; H 2.853 0.577 -3.431; H 0.990 3.633 -2.243; H 0.094 2.780 -0.987; H 1.846 3.041 -0.810; C -3.227 -0.786 0.564; C -2.797 0.662 0.768; C -2.381 0.888 2.216; C -3.926 1.609 0.387; O -1.720 0.976 -0.104; H -4.095 -1.035 1.179; H -2.420 -1.469 0.846; H -3.487 -0.955 -0.483; H -1.573 0.202 2.494; H -3.211 0.711 2.902; H -2.036 1.915 2.350; H -4.807 1.440 1.009; H -4.203 1.460 -0.658; H -3.604 2.644 0.511; C 1.758 -2.869 0.137; C 1.471 -2.143 1.445; C 2.606 -1.182 1.774; C 1.278 -3.143 2.577; O 0.245 -1.431 1.346; H 2.665 -3.474 0.208; H 0.925 -3.527 -0.116; H 1.906 -2.152 -0.676; H 2.752 -0.467 0.958; H 3.550 -1.713 1.916; H 2.379 -0.634 2.690; H 2.178 -3.743 2.728; H 1.048 -2.618 3.505; H 0.448 -3.812 2.347"}}], "notes_on_the_results": {"remarks": ["The dimer is bridged by 2 OtBu."]}, "run_times": ["search over shapes, conformers and spins, with the learned potential OrbMol-v2, 2 runs (43 to 86 atoms): 438 to 4,598 s each on 4 vCPUs (AMD EPYC).", "PBE0-D3(BJ) relaxations and vibrations, in the DFT code (86 atoms): 194 s on one H200.", "single points in four functionals, with PBE0's charges and bond orders, in the DFT code (86 atoms): 77 s on one H200.", "PBE0-D3(BJ) relaxations and vibrations, in the DFT code (43 atoms): 503 s on 16 vCPUs (AMD EPYC).", "single points in four functionals, with PBE0's charges and bond orders, in the DFT code (43 atoms): 329 s on 16 vCPUs (AMD EPYC).", "PBE0 single points without and with spin–orbit coupling, in the DFT code (86 atoms): 79 s on 32 vCPUs (Intel Xeon).", "PBE0 single points without and with spin–orbit coupling, in the DFT code (43 atoms): 34 s on 16 vCPUs (AMD EPYC)."]}